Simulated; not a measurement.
{"formula": "NaVS2", "space_group": "R-3m", "property": "relaxed structure and formation energy", "method": {"name": "r²SCAN", "program": "dft", "known_error": "On magnetic metals in our tests, it missed measured formation enthalpies by 0.08 eV per atom and volumes by 2% on average. Its competing phases and elements may have used one too. Put on one zero, their energies agreed within 0.13 meV per atom in nine of ten, but about one magnetic run in fifty ended in another state."}, "notes": ["A learned potential took the relaxation's first steps, and DFT finished it. No distortion of lower symmetry was looked for, except any that an order of spins or orbitals brings, so the crystal may be unstable against one.", "The hull is built from a list of measured and predicted phases of these elements, in the same method. Most of those were relaxed by a learned potential and then loosely by DFT, which in a few left the potential's cell as it was.", "In our tests the cohesive energies of 22 transition metals missed by 0.4 eV per atom on average, and a compound carries its elements' errors in proportion.", "The states at the Fermi level are averaged over about 0.1 eV.", "The formation energy is relative to bcc Na, bcc V and orthorhombic S₈.", "Without a U, r²SCAN can turn an insulating sulfide or selenide with moments into a metal, as r²SCAN did GaV₄S₈ in our tests, though most such metals had no gap in HSE06 either.", "r²SCAN can give a metal moments that are too large, or that the real one lacks, and can choose the wrong order."], "caution": "Some of these results are doubtful; see the notes after them.", "structure": {"cell": {"a": 3.577, "c": 19.586}, "sites": [["Na", "3a", 0, 0, 0], ["V", "3b", 0, 0, 0.5], ["S", "6c", 0, 0, 0.2355]], "relaxed_in": "r²SCAN", "before_relaxation": {"source": "a calculated one from the Materials Project", "space_group": "R-3m", "cell": {"a": 3.599, "c": 19.383}, "sites": [["Na", "3a", 0, 0, 0], ["V", "3b", 0, 0, 0.5], ["S", "6c", 0, 0, 0.2356]]}}, "values": {"formation_energy_eV_per_atom": -1.329, "energy_above_hull_meV_per_atom": 0, "cohesive_energy_eV_per_atom": 4.24, "band_gap_eV": 0.0, "states_at_fermi_level_per_eV_per_atom": 0.15, "unenhanced_sommerfeld_coefficient_mJ_per_K2_per_mol_of_atoms": 0.36, "density_g_per_cm3": 3.17, "volume_Å3_per_atom": 18.08, "magnetic_order": "ferromagnetic", "kind_of_order_is_decided_in_this_method": false, "net_moment_μB_per_formula_unit": 2.0, "dimensions_of_bonding": 3, "is_polar": false, "nearest_neighbours_Å": {"V–S": 2.47, "Na–S": 2.82}, "neighbours": {"Na": "6 S at 2.82 Å [NaS₆ octahedron, angles 79 to 101°]", "V": "6 S at 2.47 Å [VS₆ octahedron]", "S": "3 V at 2.47 Å and 3 Na at 2.82 Å"}, "shortest_distances_of_other_pairs_Å": {"Na–Na": 3.58, "V–V": 3.58, "Na–V": 3.86}, "lowest_mixture_of_other_formulas": [{"formula": "V3S4", "space_group": "C2/m", "share_of_atoms": 0.5, "formation_energy_eV_per_atom": -1.304, "structure_is_from": "the Materials Project"}, {"formula": "Na3VS4", "space_group": "P-42_1c", "share_of_atoms": 0.286, "formation_energy_eV_per_atom": -1.249, "structure_is_from": "the Materials Project"}, {"formula": "Na2S", "space_group": "Fm-3m", "share_of_atoms": 0.214, "formation_energy_eV_per_atom": -1.274, "structure_is_from": "the Materials Project"}], "energy_above_that_mixture_meV_per_atom": -47}, "measured": ["Measured on NaVS2 (R3m): volume 16.98 Å³/atom (diffraction)."], "notes_on_the_results": {"notes": ["Through its 6 S, Na shares edges with 6 Na and 6 V, and corners with 6 V. Through its 6 S, V shares edges with 6 Na and 6 V, and corners with 6 Na.", "Another structure of this formula, one from the Materials Project in space group P-3m1, lies 7 meV per atom above the crystal.", "The relaxed crystal is itself among the listed phases, one from the Materials Project, and the Materials Project or the COD lists a sample in its space group.", "The magnetic order is undecided, since the lowest states are too close to rank with confidence.", "A distortion to a lower symmetry strains the crystal by up to 1.5%, which is averaged out in the structure that is given. Before that averaging, V has 6 S (4 at 2.45 and 2 at 2.49 Å).", "It has no gap, as the valence and conduction bands overlap, by at least 0.47 eV."]}, "run_times": {"relaxation_and_ground_state": ["r²SCAN single point, 9 runs: from 4 s (4 atoms, 256 k-points, light settings) to 14 s (4 atoms, 1,600 k-points, spin-polarised) on 4 vCPUs (AMD EPYC), summing to 70 s.", "r²SCAN single point, 8 runs (spin-polarised): from 7 s (16 atoms, 64 k-points, light settings) to 23 s (4 atoms, 3,249 k-points) on 16 vCPUs (AMD EPYC), summing to 1.9 min.", "r²SCAN relaxation (4 atoms, 256 k-points, spin-polarised, 6 steps): 11 s on 4 vCPUs (AMD EPYC).", "r²SCAN relaxation, 3 runs (spin-polarised): from 9 s (8 atoms, 128 k-points, 6 steps) to 37 s (16 atoms, 80 k-points, 11 steps) on 16 vCPUs, summing to 76 s.", "r²SCAN single point with band energies, 6 runs (4 atoms, 3,249 k-points, spin-polarised): from 15 s (bands at 5 k-points) to 25 s (bands at 1,472 k-points) on 16 vCPUs (AMD EPYC), summing to 2.0 min.", "Together these used 88 vCPU-minutes."]}}